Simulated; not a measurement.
{"step": "Ge–H–Ge → Ge–Ge + H on a nearby anion, in a cell of charge +1", "site": "one of the stack's own Ge–Ge bonds", "place": "0.0 Å into the Ge from interface 1, Ge(001) under GeO₂", "stack": "GeO₂ on Ge(001) (model 2)", "series": ["the reactions of one bond (at Ge2–Ge106, one of the stack's own Ge–Ge bonds) in a stack of GeO₂ on Ge(001) (model 2), by the reagent"], "model": "The clean cell has 192 atoms and is 11.4 × 11.4 Å in the plane. It repeats 18 Å of Ge and 10 Å of amorphous GeO₂, with no vacuum. In the plane the Ge has r²SCAN's lattice constant (a = 5.677 Å). The film is one small, fully bonded network of about 3.7 g/cm³, which stands in for the glass. The channel's atoms with one, two and three bonds to O number 3, 6 and 1 at interface 1, and 3, 3 and 4 at interface 2. The cell is one of 48 networks that were annealed by switching bonds under a model of springs, with four H atoms on chosen sorts of site. The learned potential PET-MAD relaxed the lowest, and r²SCAN chose among eight for a low energy, a clean gap, a small field in the channel and a usual density. The cell was aged until 47 anneals and pushes with PET-MAD proposed nothing that r²SCAN put 0.01 eV lower. r²SCAN then relaxed its atoms and its period. A real interface has many local structures, and this is only one.", "method": "Plane-wave PAW DFT in our DFT code, with waves that fade out about a cutoff of 510 eV and end at 561, the one k-point (¼, ¼, ¼) and 0.01 eV of Gaussian smearing. A model of springs sketched routes for this step, with its possible partners and the sides from which they meet. A learned potential followed those, and proposed 4 routes. The meta-GGA r²SCAN took a single point at each one's top, and relaxed the ends of each, with all atoms free in a fixed lattice. It ran a climbing-image nudged elastic band of five inner images on 2 of them, and the one with about the lowest top is given, with a preference for the named bonds and for low ends. The screened hybrid HSE06 then relaxed that route's ends and band again. The values in the double range-separated hybrid HISS are single points on HSE06's structures. A charge's periodic images are removed by this study's own solution of Komsa and Pasquarello's model for layered dielectrics. A band edge is the bulk's in the same functional, lined up by the potential in its layer. Every functional's start, top and end were solved with a search for lower electronic states. This is one step at one site of one model, and another mechanism can be lower. The energies have no vibrations, tunnelling or temperature.", "known_errors": "Against 10 measured activation energies of H₂'s reaction with dangling bonds and of the H's loss, with zero-point terms, HSE06 was 0.35 eV off on average (16% of their size). That missed our marks, but beat predicting no change between like cases. The others' mean misses were: HISS 0.36 eV (17%), r²SCAN 0.39 eV (18%). At the Si and Ge of a channel, its barriers counted from H₂ in the gas were on average 0.33 eV too low (21%), and its energies to free an H atom 0.48 eV too high (18%). Some of the measured barriers count from H₂ dissolved in the oxide, which could move that first error by 0.1 eV (6%) either way. Those are all in Si, SiGe, SiC or SiO₂, and no other material's, passivant's or step's energy was checked. In 162 cases drawn at random, a wider search from another seed found a top over 0.1 eV lower in r²SCAN for 11, by up to 1.05 eV (65% of its barrier). In 124 cases, VASP's r²SCAN barrier on the same structures differed by 0.01 eV on average (0.9%).", "notes": ["In r²SCAN another route's end, with the products placed otherwise, lies 0.16 eV under this one's, so the barrier from there is that much higher."], "conventions": "The reaction energy is the end's less the start's. Each is this route's own local minimum, with the reactants or the products side by side, and their lowest form can lie well under it. Atoms keep their numbers in the clean stack, but for added ones and the site's own H, which follow those, and z runs across the layers. Each near atom is given in one periodic image, so a bond may cross the cell's edge. An IAO charge is an atom's charge in our DFT code's intrinsic atomic orbitals. This thin cell's gap is wider than the bulk's, so it can hold a carrier on atoms that it would leave in a thick layer.", "bonds_in_HSE06": {"broken": ["Ge2–H193", "Ge106–H193"], "formed": ["Ge2–Ge106", "O133–H193"]}, "barrier_eV": {"HSE06": 1.37, "HISS": 1.65, "r²SCAN": 1.3}, "reverse_barrier_eV": {"HSE06": 2.19, "HISS": 2.46, "r²SCAN": 2.02}, "reaction_energy_eV": {"HSE06": -0.82, "HISS": -0.81, "r²SCAN": -0.72}, "agreement_of_the_functionals": {"spread_of_the_barrier": "0.35 eV, or 26% of HSE06's barrier", "all_give_the_reaction_energy_one_sign": true}, "paths": {"HSE06": {"distance_along_it_angstrom": [0.0, 0.94, 2.08, 2.82, 3.73, 4.52, 5.21], "uncorrected_energy_eV": [0.0, 0.19, 1.36, 0.09, -0.34, -0.63, -0.86], "lengths_angstrom": {"Ge2–Ge106": [3.42, 3.25, 2.79, 2.63, 2.57, 2.54, 2.54], "Ge2–H193": [1.73, 1.73, 2.09, 2.69, 3.09, 3.46, 3.41], "Ge106–H193": [1.71, 1.73, 2.03, 2.59, 3.27, 3.86, 4.06], "O133–H193": [4.09, 3.63, 3.02, 2.71, 1.96, 1.27, 1.0], "O135–H193": [3.33, 2.66, 1.46, 0.98, 0.98, 1.16, 1.57]}}, "r²SCAN": {"distance_along_it_angstrom": [0.0, 0.98, 2.1, 2.86, 3.74, 4.46, 5.16], "uncorrected_energy_eV": [0.0, 0.2, 1.28, 0.11, -0.29, -0.55, -0.76], "lengths_angstrom": {"Ge2–Ge106": [3.42, 3.24, 2.77, 2.63, 2.57, 2.55, 2.54], "Ge2–H193": [1.73, 1.72, 2.05, 2.69, 3.09, 3.43, 3.36], "Ge106–H193": [1.71, 1.73, 2.07, 2.65, 3.33, 3.85, 4.04], "O133–H193": [4.06, 3.6, 2.96, 2.63, 1.86, 1.28, 1.01], "O135–H193": [3.28, 2.62, 1.47, 0.98, 0.99, 1.16, 1.58]}}}, "hydrogen's_vibrations_in_r²SCAN": {"moving_atoms_with_all_others_held": ["H193"], "harmonic_modes_per_cm": {"start": [637, 718, 1558], "top": ["1236i", 766, 1080], "end": [835, 1363, 2822]}, "zero_point_energy_to_add_eV": {"barrier": {"H": -0.066, "D": -0.047}, "reverse_barrier": {"H": -0.197, "D": -0.139}, "reaction_energy": {"H": 0.131, "D": 0.092}}}, "rates": {"about": "Estimates as (kT/h) exp(−barrier/kT), with any zero-point term above, and with no entropy or tunnelling. They are for atoms that already lie as at that end, so the supply of a reactant isn't in them. A barrier under 0.15 eV has none, nor has a path with no top between its ends, or an end that is held or that lies over a dip. The isotope ratio is from the harmonic partition functions of the modes above. An error of 0.1 eV is a factor of 18 at 125 °C, and of 6 at 400 °C.", "forward at 125 °C": {"log10_per_second": {"HSE06": -3.6, "HISS": -7.1, "r²SCAN": -2.7}, "spread_in_decades": 4.4, "rate_over_that_with_D_for_every_moving_H": 1.9}, "forward at 400 °C": {"log10_per_second": {"HSE06": 3.4, "HISS": 1.3, "r²SCAN": 3.9}, "spread_in_decades": 2.6, "rate_over_that_with_D_for_every_moving_H": 1.6}, "reverse at 125 °C": {"log10_per_second": {"HSE06": -12.3, "HISS": -15.7, "r²SCAN": -10.2}, "spread_in_decades": 5.5, "rate_over_that_with_D_for_every_moving_H": 5.2}, "reverse at 400 °C": {"log10_per_second": {"HSE06": -1.8, "HISS": -3.8, "r²SCAN": -0.5}, "spread_in_decades": 3.3, "rate_over_that_with_D_for_every_moving_H": 2.6}}, "electrons_in_HSE06": {"gap of Ge, eV": 0.67, "start": {"iao_charges": {"H193": -0.15, "Ge2": 0.7, "Ge106": 1.1, "O135": -0.86}}, "top": {"iao_charges": {"H193": 0.18, "Ge2": 0.52, "Ge106": 0.88, "O135": -0.78}, "localised orbitals over the valence edge of Ge": [{"eV": 0.8, "spin": "both", "filling": 0.0, "largest_shares": {"Ge106": 0.1, "H193": 0.1, "Ge2": 0.09, "Ge97": 0.07}}]}, "end": {"iao_charges": {"H193": 0.38, "Ge2": 0.45, "Ge106": 0.87, "O135": -0.85}}}, "ends_in_HSE06": {"start": [{"atom": "H193", "bonds_angstrom": {"Ge106": 1.705, "Ge2": 1.735}, "bond_angles_degrees": [168.4]}, {"atom": "Ge2", "bonds_angstrom": {"H193": 1.735, "O175": 1.758, "Ge8": 2.432, "Ge125": 2.503}, "bond_angles_degrees": [92.8, 99.2, 103.7, 107.0, 119.0, 129.8]}, {"atom": "Ge106", "bonds_angstrom": {"H193": 1.705, "O134": 1.725, "O153": 1.747, "Ge97": 2.413}, "bond_angles_degrees": [96.9, 106.1, 106.4, 107.0, 118.9, 119.8]}, {"atom": "O135", "bonds_angstrom": {"Ge110": 1.742, "Ge115": 1.745}, "bond_angles_degrees": [134.2]}], "end": [{"atom": "H193", "bonds_angstrom": {"O133": 1.004}}, {"atom": "Ge2", "bonds_angstrom": {"O175": 1.805, "Ge8": 2.444, "Ge125": 2.512, "Ge106": 2.536}, "bond_angles_degrees": [103.1, 103.5, 109.0, 110.1, 110.5, 120.6]}, {"atom": "Ge106", "bonds_angstrom": {"O134": 1.757, "O153": 1.796, "Ge97": 2.431, "Ge2": 2.536}, "bond_angles_degrees": [96.0, 104.7, 111.1, 112.7, 113.7, 118.7]}, {"atom": "O135", "bonds_angstrom": {"Ge115": 1.77, "Ge110": 1.786}, "bond_angles_degrees": [134.3]}]}, "near_atoms_in_HSE06_angstrom": {"start": {"H193": [-0.93, -0.29, -1.14], "O135": [1.17, 0.85, 1.18], "Ge106": [-2.03, 0.83, -0.48], "Ge2": [-0.09, -1.54, -2.0], "O153": [-1.07, 2.13, 0.2], "Ge110": [0.63, 2.38, 0.54], "O175": [0.31, -2.59, -0.65], "O134": [-2.82, -0.26, 0.6], "Ge115": [1.32, 0.19, 2.78], "O133": [2.93, -1.03, -0.04], "O172": [1.49, 2.65, -0.95], "O180": [1.93, -1.43, 2.56], "Ge125": [1.34, 0.11, -3.23], "Ge96": [2.68, 1.59, -1.77], "O187": [-0.18, -0.09, 3.61], "Ge130": [2.91, -2.14, 1.29], "Ge91": [-3.32, -0.08, 2.27], "Ge99": [3.96, 0.4, -0.06], "O170": [0.86, 3.62, 1.71], "O139": [-2.74, 1.52, 2.66], "O144": [2.13, 1.4, 3.7], "Ge97": [-3.25, 1.8, -2.32], "H100": [4.11, 1.11, 1.28], "Ge8": [-1.76, -2.8, -3.24], "O157": [-4.37, 2.91, -1.53]}, "top, those over 0.1 Å from the start": {"H193": [0.0, 0.0, 0.0], "O135": [0.75, 0.7, 1.05], "Ge106": [-1.83, 0.66, -0.58], "Ge2": [-0.13, -1.27, -1.65], "O153": [-1.15, 2.22, 0.01], "Ge110": [0.51, 2.41, 0.46], "O175": [0.27, -2.58, -0.52], "Ge115": [1.21, 0.1, 2.7], "O133": [2.86, -0.96, -0.07], "O180": [1.87, -1.48, 2.46], "O187": [-0.17, -0.17, 3.69], "O170": [0.8, 3.53, 1.72], "O144": [2.07, 1.4, 3.46], "Ge8": [-1.69, -2.62, -3.08]}, "end, those over 0.1 Å from the start": {"H193": [2.02, -0.25, 0.43], "Ge106": [-1.81, 0.49, -0.68], "Ge2": [-0.37, -1.29, -1.77], "O153": [-1.01, 1.93, 0.03], "O175": [0.26, -2.43, -0.52], "O134": [-2.79, -0.38, 0.49], "Ge115": [1.28, 0.2, 2.9], "O133": [2.82, -0.8, 0.17], "O172": [1.63, 2.6, -0.9], "Ge125": [1.21, 0.04, -3.2], "Ge96": [2.68, 1.55, -1.92], "O187": [-0.2, -0.11, 3.72], "Ge130": [2.9, -2.15, 1.41], "Ge91": [-3.26, -0.12, 2.14], "Ge99": [4.12, 0.57, -0.18], "O170": [0.77, 3.57, 1.64], "O139": [-2.62, 1.46, 2.56], "Ge97": [-3.2, 1.72, -2.24], "H100": [4.21, 1.29, 1.17], "O157": [-4.39, 2.81, -1.49]}}, "other_routes_in_r²SCAN": ["Its top lies 0.14 eV over the given one's."], "run_times": ["r²SCAN relaxation in our DFT code (192 atoms): 68 s on 16 vCPUs (AMD EPYC).", "r²SCAN single point with a search for lower states in our DFT code, 4 runs (192 to 193 atoms): 164 to 208 s each on 16 vCPUs (AMD EPYC).", "sketches of the reaction's routes from a model of springs: 3 s on 2 vCPUs (Intel Xeon).", "searches for saddles and their ends with a learned potential, and not DFT (193 atoms): 22 s on one shared H100.", "r²SCAN single point in our DFT code, 4 runs (193 atoms): 45 to 77 s each on 16 vCPUs (AMD EPYC, Intel Xeon 6975P-C).", "r²SCAN relaxation of a reaction's end in our DFT code, 8 runs (193 atoms): 136 to 393 s each on 16 vCPUs (AMD EPYC, AMD EPYC 9755, Intel Xeon, Intel Xeon 6975P-C).", "r²SCAN elastic band in our DFT code, 2 runs (193 atoms): 561 to 737 s each on 32 vCPUs (AMD EPYC).", "HSE06 relaxation in our DFT code (192 atoms): 273 s on 32 vCPUs (AMD EPYC).", "HSE06 single point with a search for lower states in our DFT code (192 atoms): 41 s on one H200.", "HSE06 relaxation of a reaction's end in our DFT code, 2 runs (193 atoms): 232 to 378 s each on 32 vCPUs (AMD EPYC, Intel Xeon).", "HSE06 elastic band in our DFT code (193 atoms): 2,334 s on 32 vCPUs (AMD EPYC).", "HSE06 single point with a search for lower states in our DFT code, 3 runs (193 atoms): 706 to 2,092 s each on 32 vCPUs (AMD EPYC, Intel Xeon).", "HISS single point with a search for lower states in our DFT code, 3 runs (193 atoms): 825 to 1,018 s each on 32 vCPUs (AMD EPYC).", "HISS single point with a search for lower states in our DFT code (192 atoms): 61 s on one H200.", "r²SCAN displacements of hydrogen in our DFT code, 3 runs (193 atoms): 216 to 508 s each on 16 vCPUs (AMD EPYC, AMD EPYC 9755, Intel Xeon Platinum 8488C)."]}